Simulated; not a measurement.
{"material": "amorphous Al₆₂Zr₂₄Mg₁₄ oxide", "nominal_atomic_percent": {"Al": 24.31, "Mg": 5.49, "O": 60.78, "Zr": 9.41}, "how_its_cells_were_made": "The learned potential PET-MAD-S 1.6 cooled 6 melts of about 99 atoms (starting temperature 3400 to 4400 K) at 74 to 96 K/ps, with its pressure corrected to DFT's, to 45% of their starting temperature, and then to 300 K in a few ps. VASP, in r²SCAN+rVV10 without spin, then relaxed each glass's atoms and volume at 0 K. Springs kept the hot anions from pairing. So fast a quench leaves more disorder than a real glass has, and the composition may really crystallise or unmix.", "cell": "Number 4 of 6. One cell's values scatter about the glass's.", "atoms_in_the_cell": {"Al": 24, "Mg": 6, "O": 60, "Zr": 9}, "structure": {"method": "A learned potential's quench, last relaxed in r²SCAN+rVV10 by our DFT code.", "cubic_cell_side_angstrom": 10.31, "positions_angstrom": {"Al": [[6.45, 4.0, 6.73], [9.68, 9.75, 7.46], [5.45, 3.71, 9.19], [7.12, 6.87, 8.07], [2.96, 5.16, 2.55], [0.6, 0.58, 4.76], [9.57, 6.32, 9.49], [5.91, 5.05, 3.72], [1.34, 5.31, 5.18], [10.16, 8.79, 2.4], [2.98, 9.35, 1.86], [2.77, 3.22, 10.31], [7.48, 1.64, 0.55], [9.36, 2.98, 5.84], [7.29, 8.75, 5.55], [9.97, 5.52, 1.94], [2.55, 2.04, 2.71], [8.11, 9.15, 10.22], [2.18, 6.24, 0.12], [1.45, 8.23, 8.74], [7.56, 7.35, 2.61], [8.43, 5.89, 5.34], [9.54, 2.47, 2.83], [5.9, 2.11, 2.97]], "Mg": [[4.46, 8.39, 7.65], [6.52, 0.62, 7.67], [7.51, 4.42, 1.46], [7.39, 10.16, 2.66], [3.78, 5.64, 8.02], [0.68, 7.99, 5.44]], "O": [[6.58, 6.14, 1.66], [8.05, 9.87, 6.74], [2.44, 4.98, 6.67], [6.98, 8.54, 1.25], [6.27, 0.76, 4.05], [9.13, 9.84, 1.37], [1.87, 9.94, 9.08], [5.54, 4.12, 5.2], [7.72, 8.65, 3.85], [0.18, 9.33, 4.06], [9.66, 2.53, 7.54], [4.62, 6.72, 6.58], [9.36, 7.17, 2.26], [4.61, 10.28, 8.33], [1.45, 2.29, 9.57], [4.77, 3.94, 7.51], [2.42, 4.29, 4.09], [3.75, 9.02, 3.4], [3.5, 6.46, 1.27], [0.33, 8.21, 7.38], [8.03, 1.8, 2.27], [3.09, 9.27, 6.19], [7.69, 7.17, 6.4], [5.91, 1.15, 1.45], [8.07, 4.19, 5.83], [9.62, 1.82, 4.52], [6.88, 3.25, 10.25], [9.87, 5.05, 8.31], [0.46, 3.92, 5.81], [9.54, 9.9, 9.21], [6.97, 0.27, 9.71], [2.31, 4.72, 9.43], [2.14, 6.91, 4.79], [4.21, 2.19, 3.63], [2.98, 3.52, 1.7], [4.41, 1.45, 6.25], [2.96, 7.31, 8.87], [1.3, 9.15, 1.48], [10.08, 6.27, 5.06], [0.62, 0.31, 6.51], [9.26, 4.19, 2.8], [2.2, 1.1, 4.27], [3.08, 0.8, 1.42], [9.12, 2.05, 10.2], [4.97, 5.3, 9.75], [4.26, 2.45, 9.73], [2.33, 2.41, 6.97], [0.72, 1.83, 2.1], [9.06, 5.15, 0.4], [5.55, 9.02, 5.64], [7.29, 6.11, 4.01], [0.7, 7.15, 9.95], [4.2, 8.93, 0.65], [6.94, 2.56, 7.73], [4.4, 5.92, 3.56], [8.33, 7.52, 9.25], [6.21, 3.75, 2.66], [7.09, 5.09, 8.12], [1.35, 5.59, 1.73], [5.85, 7.76, 8.85]], "Zr": [[1.14, 3.79, 7.81], [3.66, 3.35, 5.65], [4.72, 0.45, 10.31], [4.01, 7.44, 4.89], [5.29, 7.06, 0.42], [8.5, 3.52, 8.86], [4.4, 0.27, 4.66], [2.71, 0.52, 7.38], [0.49, 0.7, 0.21]]}}, "density": {"method": "The volume that VASP's r²SCAN+rVV10 gave after the learned potential's quench.", "known_error": "It was 4% from the measured density (root mean square) in 45 oxide glasses and dense films.", "g_per_cm3": 3.9}, "thermal_conductivity": {"method": "Calculated by the harmonic theory of Allen and Feldman, in r²SCAN+rVV10 without spin, by our plane-wave PAW DFT code. That relaxed the cell's atoms again at its volume, to 0.003 eV/Å, and found its force constants by perturbation theory, at 500 eV and Γ. They were interpolated to 4×4×4 wavevectors, with the long-ranged forces of the Born charges. A mode's diffusivity sums its couplings to the others by the heat flux, and we gave that sum's delta function a Gaussian's standard deviation of 1.4 meV, which is four spacings of the lower half of the modes. The modes have Bose–Einstein statistics, and the structure is frozen at every temperature. Anharmonicity, the long free paths of sound waves, any electrons' heat and a film's interfaces are left out.", "known_error": "It usually reads low, and it failed its check on films. For about 55 bulk oxide glasses at room temperature, it gave a median 0.8 of the measured value, and 0.65 to 1.1 for eight in ten. About a quarter of those were measured as diffusivities, which we multiplied by our own heat capacities. For 19 oxide and nitride films the median was 0.8 too, but that range was 0.5 to 1.6, and it predicted the changes between one laboratory's films no better than assuming none. In–Zn and In–Ga–Zn oxides read 0.45 to 0.75, and no oxide of Hf or Zr could be checked. Other temperatures are nearly unchecked, and the cold values can be much lower still, as Si₃N₄'s was at 100 K.", "cautions": ["Some of these results are doubtful; see the notes after them."], "at_300_k_w_per_m_k": 1.31, "along_x_y_and_z_at_300_k_w_per_m_k": [1.3, 1.29, 1.32], "by_temperature_w_per_m_k": {"100 K": 0.53, "150 K": 0.818, "200 K": 1.03, "250 K": 1.19, "300 K": 1.31, "400 K": 1.45, "500 K": 1.53, "600 K": 1.58}, "notes_on_the_results": {"cautions": ["In this cell, halving or doubling the Gaussian changes the value at 100 K by 10%."]}}, "dielectric_response": {"method": "Perturbation theory in r²SCAN+rVV10 by our DFT code, on a shifted 2×2×2 mesh, with the ions' part from the harmonic modes at Γ. One soft mode can dominate that part in a cell.", "known_error": "These weren't themselves checked against measurements. In 356 oxide cells both constants were a median 2% above those of a method in VASP, whose static constant erred by about 25% against measured oxides. That one was 1.6 to 1.8 times too high for five of nine films with much La or Zr, and only 0.4 to 0.6 of the four highest measured constants, those of Nb₂O₅, SrTa₂O₆, LaLuO₃ and a bismuth borate.", "electronic_dielectric_constant": 3.35, "static_dielectric_constant": 11.8, "mean_born_charges_e": {"Al": 2.84, "Mg": 2.1, "O": -2.04, "Zr": 4.6}}, "run_times": ["r²SCAN+rVV10 relaxation, perturbation theory with a field and Allen–Feldman sums in our DFT code (99 atoms): 358 s on 16 vCPUs (AMD EPYC)."]}